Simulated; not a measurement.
{"formula": "CaZnOSe", "space_group": "Pnma", "property": "electric field gradients and quadrupole couplings", "method": {"name": "r²SCAN", "program": "dft", "known_error": "In our tests on 74 crystals, 83 quadrupole couplings of various elements lay typically 10% from the measured ones, and within 25% four times in five, though small ones can be far off."}, "notes": ["The gradients are for atoms at rest. Vzz is the tensor's principal value of largest size. A coupling is the size of eQVzz/h, for the isotope's tabulated quadrupole moment Q (Stone, IAEA, INDC(NDS)-0833, 2021).", "The remaining notes are on the crystal's structure and ground state.", "The gap in r²SCAN is typically 20 to 30% too narrow, by our tests."], "structure": {"cell": {"a": 5.887, "b": 3.872, "c": 13.339}, "sites": [["Ca", "4c", 0.2426, 0.25, 0.0961], ["Zn", "4c", 0.1456, 0.25, 0.8081], ["O", "4c", 0.3106, 0.25, 0.6839], ["Se", "4c", 0.2397, 0.25, 0.4141]], "relaxed_in": "r²SCAN", "starting_structure": "a calculated one from the Open Quantum Materials Database"}, "values": {"sites": {"Ca": {"Vzz_1e21_V_per_m2": -3.83, "asymmetry": 0.52, "isotope": "43Ca", "quadrupole_coupling_size_MHz": 3.78, "highest_NQR_line_MHz": 0.787}, "Zn": {"Vzz_1e21_V_per_m2": -6.77, "asymmetry": 0.44, "Vzz_axis": "at 21° to its shortest bond (to O)", "isotope": "67Zn", "quadrupole_coupling_size_MHz": 20.0, "highest_NQR_line_MHz": 5.79}, "O": {"Vzz_1e21_V_per_m2": 5.66, "asymmetry": 0.68, "isotope": "17O", "quadrupole_coupling_size_MHz": 3.5, "highest_NQR_line_MHz": 0.977}, "Se": {"Vzz_1e21_V_per_m2": -9.25, "asymmetry": 0.21}}}, "ground_state": {"method": "r²SCAN", "program": "dft", "energy_above_hull_meV_per_atom": 36, "magnetic_order": "none"}, "run_times": {"this_property": ["r²SCAN single point with electric field gradients (16 atoms, 140 k-points): 32 s on 4 vCPUs (Intel Xeon)."]}}